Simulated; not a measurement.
{"formula": "Mg2SiSe4", "space_group": "Pnma", "property": "point defect", "of": {"defect": "F on Se's site", "site": ["Se", "4c", 0.4076, 0.25, 0.2646]}, "method": {"name": "r²SCAN supercell at one k-point, searched from several starting structures in PBEsol, corrected for its size, and set against HSE06's band edges", "program": "VASP 6.6.1, with our DFT code for the band edges and the permittivity, and pydefect 0.10.1 for the correction", "known_error": "Twenty donors' levels were 0.15 eV from measured ones on average, but the seven deeper than 0.1 eV were 0.4 off and the worst 1.4; formation energies were 0.5 eV off for Schottky and Frenkel pairs, nearly all in halides, and a like calculation of neutral oxygen vacancies was 0.8 eV off."}, "notes": ["The remaining notes are on the crystal's structure and ground state.", "The gap in r²SCAN is typically 20 to 30% too narrow, by our tests."], "caution": "Some of these results are doubtful; see the notes after them.", "values": {"host_band_gap_eV": 3.07, "stable_charges": [1, -1], "transition_levels": [{"charges": "+1/-1", "above_valence_band_eV": 1.99, "below_conduction_band_eV": 1.08}], "formation_energy_with_fermi_level_at_valence_band_top_eV": {"+1": -0.12, "0": 2.12, "-1": 3.86}, "formation_energy_with_fermi_level_in_mid_gap_eV": 1.41, "growth_for_these_energies": {"favours_the_defect": "most", "chemical_potentials_from_elements_at_0_K_eV": {"F": -4.64, "Se": -0.79}, "in_equilibrium_with": ["elemental Si", "solid MgF₂ from the Materials Project"]}, "capture_of_a_carrier": {"charge_before": -1, "captures": "hole", "zero_phonon_line_eV": 1.74, "relaxation_energy_eV": 0.71, "mean_phonon_energy_meV": 34, "huang_rhys_factor": 21.2, "classical_barrier_to_nonradiative_capture_eV": 0.37, "emission_peak_if_radiative_eV": 1.02, "emission_width_at_300_K_eV": 0.48}}, "structure": {"cell": {"a": 13.405, "b": 7.831, "c": 6.254}, "sites": [["Mg", "4a", 0, 0, 0], ["Mg", "4c", 0.2318, 0.25, 0.4939], ["Si", "4c", 0.4111, 0.25, 0.9045], ["Se", "4c", 0.0677, 0.25, 0.7431], ["Se", "4c", 0.4076, 0.25, 0.2646], ["Se", "8d", 0.1673, 0.5212, 0.2491]], "relaxed_in": "r²SCAN", "starting_structure": "a calculated one from the Materials Project"}, "ground_state": {"method": "r²SCAN", "program": "our DFT code", "energy_above_hull_meV_per_atom": 0, "magnetic_order": "none"}, "notes_on_the_results": {"notes": ["Charges from +1 to −1 were calculated, in a supercell of 56 atoms whose images lie 10.0 Å apart. There, at one mean-value k-point, away from Γ, VASP relaxed eleven defect structures with PBEsol, and then, with r²SCAN, the best at each charge that the defect held. A relaxation stops, often at its first step in the second functional, once it is predicted to gain under 4 meV more in the first or 8 meV in the second, and that gain is counted. One that runs out of steps may have up to 50 meV left. The size correction (after Kumagai and Oba) uses a static permittivity of 9.4 to 10.7 by axis. Of three sites it is on the one that is lowest at a charge of +1, by 0.13 and 0.17 eV in PBEsol. Its other charges were started only there, and on another site its levels may differ.", "Aligned by the mean electrostatic potential, HSE06's valence-band top lies 0.35 eV below r²SCAN's, and its conduction-band bottom 0.11 eV above r²SCAN's, whose gap is 2.61 eV with the supercell's settings. Unless it is said below, a deep level stays put while those edges move, so its depth changes by that edge's shift.", "The level (+1/−1) takes more than one electron at once (negative U), and there the charge 0 lies 0.25 eV higher.", "At a charge of +1, it has 1 Si at 1.63 Å, where Se had 1 Si at 2.25 Å and 3 Mg at 2.75 Å (of which 3 Mg are now 3.43 to 3.51 Å away), and lies 0.7 Å off the site. At a charge of −1, it has 3 Mg at 2.06 to 2.15 Å, where Se had 1 Si at 2.25 Å and 3 Mg at 2.75 Å (of which 1 Si is now 3.00 Å away), and lies 0.9 Å off the site.", "At a charge of −1 the defect can capture a hole from the valence-band top, which frees 1.74 eV. The atoms then move, by 2.5 amu^½ Å in mass-weighted distance, and give 0.71 eV to phonons, so the emission peaks at 1.02 eV. Of that relaxation, 0.14 eV is the correction for the cell's size, mostly for the ions' polarisation beyond it. The motion and its forces are only those within the cell. By the forces that set off that motion, the phonons' mean energy is 34 meV, and so the Huang–Rhys factor is 21. That makes the band 0.36 eV wide at half its height in the cold, and 0.48 eV at 300 K. The two states' parabolas cross 0.37 eV up, which is the classical barrier to capture without light. Any error in HSE06's gap passes into these energies. This capture is at the level (0/−1), 1.74 eV above the valence-band top and 1.33 eV below the conduction-band bottom. That isn't among the levels above, since the state at a charge of 0 misses being stable by 0.25 eV where it comes nearest. In that state, with one unpaired electron and 47% of the atoms' spin on one Si, it has 3 Mg at 2.10 to 2.20 Å, where Se had 1 Si at 2.25 Å and 3 Mg at 2.75 Å (of which 1 Si is now 3.16 Å away), and lies 0.8 Å off the site. Stiff modes rule the phonons' mean energy, so the Huang–Rhys factor is a lower bound. In our tests in GaN, this method's emission peaks were 0.15 to 0.9 eV too low.", "F₂ is taken as no richer than at 1000 K and 1 bar, and all else is at 0 K. With the Fermi level less than 0.12 eV above the valence-band top its energy is below zero, so it would form until it had pushed the Fermi level back.", "Only the nearest neighbours are listed, so longer bonds may be left out. HSE06 often makes so wide a gap too narrow, by a few tenths of an eV or, in the widest, by over 2 eV, so levels may lie further from one edge or both than is given, and one just inside the true gap may be missed. The edges' error also passes into the formation energies of charged states, and of those with a shallow or localised carrier."]}, "run_times": {"this_property": ["Our DFT code, r²SCAN single point (28 atoms, 18 k-points): 23 s on 4 vCPUs (AMD EPYC).", "Our DFT code, HSE06 single point (28 atoms, 18 k-points): 1.9 min on 32 vCPUs (AMD EPYC).", "Our DFT code, r²SCAN single point with band energies (28 atoms, 32 k-points, bands at 4 k-points): 14 s on 16 vCPUs (AMD EPYC).", "Our DFT code, r²SCAN DFPT Γ-point phonons, permittivity and Born charges with their ground state (28 atoms, 24 k-points, further k-points of its own for the field's response): 3.7 min on 16 vCPUs (AMD EPYC).", "pydefect, finite-size charge corrections, 11 runs: 2 to 3 s each on 4 vCPUs (AMD EPYC), summing to 28 s.", "Its runs, timed or not, include those on the perfect crystal, and any on an element, but not those behind its hull of competing phases."]}}